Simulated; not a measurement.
{"formula": "Rb2TeSe2", "space_group": "Cmc2_1", "property": "lattice thermal conductivity", "of": {"temperature_K": 600}, "method": {"name": "the phonons' Boltzmann equation with three-phonon, four-phonon and isotope scattering, and wave-like tunnelling between branches, on forces from r²SCAN+rVV10", "program": "The DFT code, phono3py 4.13 and FourPhonon 1.3, with our own scripts for the force constants", "known_error": "In our tests near 300 K, some in PBEsol, crystals that were too anharmonic for this method or had imaginary modes came out at 0.3 to 4 times the measured value."}, "notes": ["The crystal is taken as perfectly ordered, and any mixing of its elements on one kind of site, as in a solid solution, would usually lower the conductivity, and greatly if their masses differ widely.", "An element's sites are numbered in the order in which the structure lists them.", "Wavevectors q are in the reciprocal axes of the conventional cell.", "The values leave out spin–orbit coupling.", "The remaining notes are on the crystal's structure and ground state.", "Without spin–orbit coupling, a narrow gap in r²SCAN+rVV10 of a compound of Sb, Te, Hg or Tl can be too wide as well as too narrow."], "caution": "Some of these results are doubtful; see the notes after them.", "structure": {"cell": {"a": 7.917, "b": 10.927, "c": 7.972}, "sites": [["Rb", "4a", 0, 0.0767, 0], ["Rb", "4a", 0, 0.3996, 0.2], ["Te", "4a", 0, 0.279, 0.6419], ["Se", "8b", 0.2544, 0.1609, 0.3386]], "relaxed_in": "r²SCAN+rVV10", "starting_structure": "a calculated one from the Materials Cloud three-dimensional crystals database, as copied in the data set Massive Atomic Diversity"}, "values": {"conductivity_W_per_m_K": null}, "ground_state": {"method": "r²SCAN+rVV10", "program": "dft", "energy_above_hull_meV_per_atom": 0, "magnetic_order": "none"}, "notes_on_the_results": {"notes": ["The conductivity isn't settled, since in displacements as large as thermal motion's at 600 K the cubic forces are 40.8% of the harmonic ones, and we trust force constants of the lattice at rest only up to 30%. The fitted force constants give no imaginary phonon.", "Its phonons' widths are on average 8.7% of their frequencies, where we trust this perturbation theory only up to 8%. Without four-phonon scattering, whose calculated rates are unsure once they are so high, the mean width would be 5.7%. The solution itself came to 0.38 W/(m K), as a mean over directions. That and the figures below may be far off, and count as no values. In our tests, crystals that were too anharmonic mostly came out at 0.4 to 0.9 times their measured conductivities, but CuI at 4 times. The force constants were fitted to the forces in 142 randomly displaced supercells, with Born charges found by perturbation theory with r²SCAN.", "By direction, the solution came to 0.44 W/(m K) along a, 0.28 along b and 0.40 along c.", "The heat capacity is 1.19 MJ/(m³ K). In displacements as large as classical thermal motion's, the cubic forces are 41% of the harmonic ones. The strongest bonds set that figure, which says little of a loosely held atom. Over all the modes, most of which carry little heat, the phonons' widths are on average 8.7% of their frequencies, and would be 5.7% without four-phonon scattering. Four-phonon collisions make 18% of the scattering of those that carry the heat.", "Half of the heat is carried by phonons below 29 cm⁻¹, and nine tenths below 74, in a spectrum that reaches 217 and whose widest gap runs from 131 to 183. Half is carried by free paths of over 4.8 nm, in modes that hold 1.2% of the heat capacity. Half is carried by phonons that are faster than 1.5 km/s, and half by those that live longer than 2.8 ps. These medians follow whichever modes still carry the heat, so more scattering can raise them.", "By frequency, in steps of 20 cm⁻¹ from zero, the shares of the heat are 30, 44, 12, 6, 2 and 2%, with 5% above 120. By branch, counted from the lowest at each wavevector, the first 6 carry 21, 27, 28, 3, 1 and 1%, and the other 24 together 19%.", "These are the 8 modes with the largest shares of the heat on this mesh of 810 wavevectors, each with its number of equivalent wavevectors, its frequency, speed and lifetime, and their joint share: branch 3 at q = (1/9, 0, 0), ×2, 14 cm⁻¹, 2.9 km/s, 20 ps, 3.1%; branch 3 at q = (0, 0, 1/9), ×2, 13 cm⁻¹, 2.9 km/s, 17 ps, 2.6%; branch 3 at q = (0, 1/5, 1/9), ×4, 21 cm⁻¹, 2.6 km/s, 7.8 ps, 2.3%; branch 3 at q = (0, 1/5, 0), ×2, 17 cm⁻¹, 2.7 km/s, 10 ps, 2.0%; branch 2 at q = (1/9, 0, 1/9), ×4, 11 cm⁻¹, 1.7 km/s, 21 ps, 2.0%; branch 3 at q = (1/9, 1/5, 1/9), ×8, 25 cm⁻¹, 2.6 km/s, 3.7 ps, 1.8%; branch 2 at q = (0, 0, 1/9), ×2, 8 cm⁻¹, 1.7 km/s, 32 ps, 1.7%; branch 3 at q = (1/9, 0, 1/9), ×4, 20 cm⁻¹, 2.9 km/s, 5.6 ps, 1.7%. The modes nearest Γ also stand for the longer waves that the mesh misses, so their shares, and those of the lowest frequencies, depend on the mesh. The four-phonon rates are sampled at random, so the lifetime and share of a mode that is scattered mostly that way can be far off.", "It would be 17% higher without four-phonon scattering, the same with one isotope of each element, and the same by relaxation times. Tunnelling between modes gives 35% of it, or 0.13 W/(m K), which is left out of the shares of the heat above. Our own correction for the longest sound waves, which phono3py's mesh samples poorly, gives 8% of the conductivity. In grains of 100 nm, whose walls scatter every phonon, it is 0.35 W/(m K), or 92% as much. That includes 0.13 W/(m K) of tunnelling, which was calculated again with the walls' scattering added to the modes' widths. Of the heat in those grains, tunnelling aside, half is carried below 30 cm⁻¹ and nine tenths below 79, and the lowest three branches carry 73%. With tunnelling, the conductivity within such a grain is 0.41 W/(m K) along a, 0.26 along b and 0.38 along c. Tunnelling isn't calculated again for the mean values without four-phonon scattering and with one isotope of each element, but is held at 0.13 W/(m K).", "By the fitted force constants, the lowest optical mode at Γ is 44 cm⁻¹, with 46% of its kinetic energy on Se and 44% on Rb (38% on Rb2); and the lowest mode of the waves that double the cell, at q = (0, 0, 1/2), is 32 cm⁻¹, moving the atoms mostly along b, with 38% of its kinetic energy on Se, 34% on Rb (18% on Rb2 and 15% on Rb1) and 28% on Te. Under 40 cm⁻¹ the fit can be off by tens of cm⁻¹, and can hide a weak instability. A mode can be low because its atoms are heavy, so these shares needn't show which atom is held most loosely.", "At 600 K its phonons are strongly damped. Heat then also shifts their frequencies, which is left out, and can change the value by a third or more.", "A separate calculation of its harmonic spectrum, by frozen waves, found no imaginary mode at its own wavevectors."]}, "run_times": {"this_property": ["Drawing of randomly displaced supercells: 1 s on 4 vCPUs (AMD EPYC).", "r²SCAN+rVV10 single point, 138 runs: from 7 s (40 atoms, 4 k-points) to 26 s (50 atoms, 12 k-points) on 16 vCPUs, summing to 30 min.", "r²SCAN+rVV10 single point, 8 runs (30 atoms, 4 k-points): 21 to 22 s each on 4 vCPUs (AMD EPYC), summing to 2.9 min.", "r²SCAN DFPT permittivity and Born charges with their ground state (10 atoms, 60 k-points, 240-point k-mesh for the density and further k-points of its own for the field's response): 60 s on 16 vCPUs (AMD EPYC).", "phono3py and FourPhonon, phonon Boltzmann transport with three-phonon scattering and randomly sampled four-phonon processes, after a fit of force constants to given forces (10 atoms, 810 three-phonon q-points): 3.5 min on 16 vCPUs (Intel Xeon).", "Together these used 9.5 vCPU-hours."]}}